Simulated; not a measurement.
{"formula": "BiTaO4", "space_group": "P-1", "property": "surface energy and band edges", "of": {"face": "(0 0 1)", "termination": "O, with Bi at 0.51 Å, O at 0.66 Å, O at 0.94 Å, Ta at 1.07 Å and O at 1.37 Å beneath it as cut"}, "method": {"name": "r²SCAN on a slab, with HSE06 for the band edges that are marked so", "program": "dft", "known_error": "In our tests on ten faces, ionisation energies were on average 0.4 eV off in HSE06 and 0.8 in r²SCAN, and up to 1.1 and 1.7 too low (MgO), and seven faces' affinities 0.3 and 0.4 eV off on average, and up to 0.9 and 1.2; the surface energy is untested."}, "notes": ["The slab is bare and stoichiometric. A learned potential (PET-OMat) chose its cut and starting positions, from which r²SCAN relaxed it, with its middle held. A reconstruction may have been missed.", "The remaining notes are on the crystal's structure and ground state.", "A real form can lie above another if it is made at high pressure or temperature. DFT can also misrank two forms, as r²SCAN puts rutile above anatase, and hcp Co above bcc.", "With spin–orbit coupling a gap in r²SCAN is usually too narrow, so it needn't be nearer the real one than the gap without."], "caution": "Some of these results are doubtful; see the notes after them.", "structure": {"cell": {"a": 5.59, "b": 7.694, "c": 7.805, "alpha": 102.68, "beta": 90.16, "gamma": 93.5}, "sites": [["Bi", "2i", 0.2136, 0.1664, 0.384], ["Bi", "2i", 0.2678, 0.1187, 0.8789], ["Ta", "2i", 0.2585, 0.675, 0.3097], ["Ta", "2i", 0.2752, 0.6568, 0.8083], ["O", "2i", 0.0449, 0.8479, 0.8551], ["O", "2i", 0.0629, 0.8928, 0.3271], ["O", "2i", 0.0575, 0.4556, 0.781], ["O", "2i", 0.2075, 0.6705, 0.5493], ["O", "2i", 0.3408, 0.6838, 0.0531], ["O", "2i", 0.4253, 0.4522, 0.2705], ["O", "2i", 0.4559, 0.1662, 0.6359], ["O", "2i", 0.4893, 0.1058, 0.1783]], "relaxed_in": "r²SCAN", "starting_structure": "a calculated one from the Materials Project", "slab": {"atoms": 72, "thickness_A": 22.8, "surface_cell": {"a": 5.59, "b": 7.69, "gamma": 93.5}}}, "values": {"surface_energy_J_per_m2": 0.92, "ionisation_energy_eV": 6.28, "electron_affinity_eV": 2.89, "ionisation_energy_hse06_eV": 6.79, "electron_affinity_hse06_eV": 2.58, "gap_at_face_eV": 3.39, "tensile_surface_stress_averaged_over_directions_N_per_m": 1.1, "outer_atoms_move_out_from_slab_middle_A": {"O": -0.15}}, "ground_state": {"method": "r²SCAN", "program": "dft", "energy_above_hull_meV_per_atom": 9, "magnetic_order": "none"}, "notes_on_the_results": {"notes": ["The surface energy isn't converged with thickness: a thinner slab gives 0.8 J/m².", "The surface stress isn't converged with thickness: a thinner slab gives 0.7 N/m.", "The cut breaks 4.7 Bi–O (2.38 Å) and 4.7 Ta–O (1.90 Å) bonds per nm², besides 4.7 Bi–O (2.84 Å) contacts, for the two new faces together.", "The values leave out spin–orbit coupling, which takes the crystal's gap from 3.39 to 3.05 eV, and can move both band edges.", "Another cut of this face gives 0.86 J/m².", "The remaining notes are on the crystal's structure and ground state.", "The crystal lies 9 meV per atom above another structure of this formula, a measured one (COD 1532721) in space group Pnna.", "Without spin–orbit coupling, a wide gap in r²SCAN of an oxide of Bi is typically within about 10% of the measured edge of absorption."]}, "run_times": {"this_property": ["The learned potential PET-OMat, first guess at the structure, which DFT may not use (24 atoms): 10 s on 4 vCPUs (Intel Xeon).", "The learned potential PET-OMat, screening and relaxations of candidate slabs, 4 runs: from 4.1 min (at most 128 atoms, 1 face) to 13 min (at most 128 atoms, 15 faces) on 16 vCPUs (AMD EPYC), summing to 26 min.", "r²SCAN relaxation in a fixed cell, 9 runs (cell with vacuum): from 24 s (48 atoms, 9 k-points, 7 steps) to 71 s (72 atoms, 6 k-points, 13 steps) on 16 vCPUs, summing to 6.2 min.", "r²SCAN single point, 14 runs: from 7 s (24 atoms, 48 k-points) to 35 s (72 atoms, 12 k-points, cell with vacuum) on 16 vCPUs, summing to 4.3 min.", "r²SCAN single point, 2 runs: 27 s (24 atoms, 48 k-points) and 33 s (48 atoms, 12 k-points, cell with vacuum) on 4 vCPUs.", "r²SCAN single point with band energies, 4 runs (72 atoms, 12 k-points, cell with vacuum): from 49 s to 65 s (both of those: bands at 29 k-points) on 16 vCPUs (AMD EPYC), summing to 3.7 min.", "r²SCAN single point with band energies, 2 runs (24 atoms, bands at 1 k-point): 12 s (18 k-points) and 13 s (24 k-points) on 4 vCPUs (AMD EPYC).", "HSE06 single point with band energies (24 atoms, 18 k-points, bands at 4 k-points): 16 s on 16 vCPUs (AMD EPYC 9R05).", "HSE06 single point, 4 runs (48 atoms, 6 k-points, cell with vacuum): 12 to 23 min each on 16 vCPUs (AMD EPYC), summing to 66 min.", "Together these used 29 vCPU-hours.", "These runs were for 5 cuts of its faces together."]}}